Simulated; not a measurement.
{"formula": "NaBr", "space_group": "Fm-3m", "property": "electronic permittivity and Born charges", "method": {"name": "HSE06 perturbation theory, with the ions held, on the structure from r²SCAN+rVV10", "program": "dft", "known_error": "In our tests of HSE06 on 19 crystals without moments, the electronic permittivity was typically 2% from the measured one, and at worst 35% too low."}, "notes": ["The indices and the reflectance, at normal incidence, hold well below the gap and above the vibrations, and the polarisability is by Clausius and Mossotti's relation.", "The structure's stability wasn't tested in HSE06.", "The remaining notes are on the crystal's structure and ground state.", "The gap of a halide in r²SCAN+rVV10 is typically 25 to 35% too narrow, by our tests."], "structure": {"cell": {"a": 5.897}, "sites": [["Na", "4a", 0, 0, 0], ["Br", "4b", 0.5, 0.5, 0.5]], "relaxed_in": "r²SCAN+rVV10", "starting_structure": "a measured one from the Crystallography Open Database"}, "values": {"electronic_permittivity": 2.74, "refractive_index": 1.66, "principal_refractive_indices": [1.656, 1.656, 1.656], "birefringence": 0.0, "reflectance_below_the_gap": 0.061, "electronic_polarisability_Å3_per_formula_unit": 4.5, "electronic_permittivity_tensor": [[2.74, 0, 0], [0, 2.74, 0], [0, 0, 2.74]], "born_charges_e": [{"site": "Na", "mean": 1.13}, {"site": "Br", "mean": -1.13}]}, "measured": ["The measured electronic permittivity is 2.59 (quoted by Onishi and Fu, arXiv:2406.06783, 2024).", "The measured refractive index is 1.641, for white light, by immersion in oils, on a powder (Swanson et al., NBS Circular 539, 1954).", "An index that is measured with visible or near-infrared light lies above its long-wavelength limit, and the more so the nearer the light is to the gap.", "Measured: electronic permittivity 2.64.", "Measured: electronic permittivity 2.64 (square of refractive index).", "Measured: electronic permittivity 2.62 (NaCl type).", "Measured: refractive index 1.6412 (B1, at 589 nm).", "Measured: refractive index 1.641 (at 589 nm, 298 K)."], "ground_state": {"method": "r²SCAN+rVV10", "program": "dft", "energy_above_hull_meV_per_atom": 0, "magnetic_order": "none"}, "run_times": {"this_property": ["HSE06 single point (2 atoms, 4×4×4 k-mesh): 5 s on 16 vCPUs (AMD EPYC).", "HSE06 DFPT permittivity and Born charges with their ground state (2 atoms, 4×4×4 k-mesh, further k-points of its own for the field's response): 9 s on 16 vCPUs (AMD EPYC).", "Together these used 3.7 vCPU-minutes."]}}